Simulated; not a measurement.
{"formula": "LiSr2(CN2)I3", "space_group": "Fd-3m", "property": "refractive index and optical absorption", "method": {"name": "r²SCAN by independent particles, moved to HSE06's gap, without excitons, local fields, phonons or spin–orbit coupling", "program": "dft", "known_error": "In our tests on 54 crystals with direct gaps over 1.2 eV, it missed the refractive index measured below the gap by 3% on average, while Abbe numbers were about a quarter too high, and absorption near the edge was often only half the measured."}, "notes": ["The onsets rest on HSE06's gap, which is too narrow in such halides, and leave out excitons, which lower a real edge and so take back part of that error. In our tests on five, that gap lay from 1.5 eV under the measured edge of absorption to 0.3 above it.", "The remaining notes are on the crystal's structure and ground state.", "The gap in r²SCAN is typically 20 to 30% too narrow, by our tests.", "With spin–orbit coupling a gap in r²SCAN is usually too narrow, so it needn't be nearer the real one than the gap without."], "caution": "Some of these results are doubtful; see the notes after them.", "values": {"refractive_index_at_long_wavelengths": 1.99, "electronic_permittivity": 3.96, "refractive_index_at_589_nm": 2.04, "abbe_number": 27, "onset_of_direct_absorption_at_1_per_μm_eV": 5.38, "onset_above_band_gap_eV": 0.11, "onset_of_direct_absorption_at_10_per_μm_eV": 5.76, "direct_absorption_at_589_nm_per_μm": 0, "efficiency_of_an_ideal_solar_cell_0.5_μm_thick_by_direct_absorption_percent": 0.0}, "structure": {"origin_choice": 2, "cell": {"a": 15.328}, "sites": [["Li", "16c", 0, 0, 0], ["Sr", "32e", 0.283, 0.283, 0.283], ["C", "16d", 0.5, 0.5, 0.5], ["N", "32e", 0.4536, 0.4536, 0.4536], ["I", "48f", 0.3235, 0.125, 0.125]], "relaxed_in": "r²SCAN", "starting_structure": "a measured one from the Crystallography Open Database"}, "ground_state": {"method": "r²SCAN", "program": "dft", "energy_above_hull_meV_per_atom": 0, "magnetic_order": "none"}, "notes_on_the_results": {"notes": ["Every transition is moved up by 0.54 eV, which makes the least direct gap 5.30 eV, as in HSE06. The band gap in HSE06 is 5.27 eV, and without phonons nothing is absorbed between the two.", "The transition across r²SCAN's least direct gap, at Γ, is allowed: its Kane energy 2|p|²/m is 1.23 eV, as a mean over polarisations. Several states lie at each end, and the Kane energy is summed over those at one end.", "Up to 12 eV, the mean ε₂, smoothed by 0.1 eV, has a peak of 9.6 at 6.9 eV.", "Spin–orbit coupling, which is left out, narrows the least direct gap by 0.31 eV, and may move the onsets by as much.", "The remaining notes are on the crystal's structure and ground state.", "The ground state's band edges weren't searched for again with spin–orbit coupling, so its gap with that may be too wide."]}, "run_times": {"this_property": ["HSE06 single point with band energies (36 atoms, 2×2×2 k-mesh, bands at 1 k-point): 27 s on 16 vCPUs (AMD EPYC).", "r²SCAN single point with independent-particle optics (36 atoms, 3×3×3 k-mesh, 379 bands, k·p interpolation between the k-points): 2.1 min on 4 vCPUs (AMD EPYC).", "r²SCAN single point with independent-particle optics (36 atoms, 3×3×3 k-mesh, 1 k-point for the optics, 132 empty bands): 56 s on 4 vCPUs (AMD EPYC).", "Together these used 19 vCPU-minutes."]}}